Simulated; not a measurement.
{"formula": "Mn2Cm3Sb3O14", "space_group": "R-3m", "property": "effective masses", "method": {"name": "r²SCAN+U without spin–orbit coupling or phonons, as the bare bands' conductivity masses, averaged over each edge's carriers at 300 K", "program": "The DFT code and BoltzTraP2 26.3.1"}, "notes": ["A carrier's mass is the harmonic mean over directions.", "The distance to the next band is the least at one k-point, among the states within 0.1 eV of the edge.", "The masses are averaged over magnetic domains.", "A density-of-states mass is that of one band with both spins which would hold as many carriers.", "The moments are held in their order, which a real crystal may have lost at 300 K. Another order, even of nearly the same energy, can halve or double a heavy mass.", "These masses can depend strongly on the U, and with the same U two codes differed by a quarter in one of our tests. Real carriers in such a crystal may hop as small polarons, which are left out.", "In reality an actinide's 5f bands are much changed by spin–orbit coupling and by correlation, which are left out, so the figures for any edge that is made of them are only a rough guide.", "Coordinates of k are in the reciprocal axes of the conventional cell.", "The remaining notes are on the crystal's structure and ground state.", "Nearly all the compounds of Cm from which the hull is built are copies of like elements' compounds, so a missing competing phase is likelier than usual.", "In our tests on oxides, the gap in r²SCAN with a U missed measured ones by 0.5 eV on average, and was about as often too wide as too narrow.", "r²SCAN+U can choose the wrong magnetic order, or give one to a crystal that really has none."], "caution": "Some of these results are doubtful; see the notes after them.", "structure": {"cell": {"a": 7.487, "c": 17.613}, "sites": [["Mn", "3a", 0, 0, 0], ["Mn", "3b", 0, 0, 0.5], ["Cm", "9d", 0.5, 0, 0.5], ["Sb", "9e", 0.5, 0, 0], ["O", "6c", 0, 0, 0.115], ["O", "18h", 0.1325, 0.8675, 0.6859], ["O", "18h", 0.149, 0.851, 0.4429]], "relaxed_in": "r²SCAN+U (U = 1.7 eV on Mn)", "starting_structure": "a guess, made by putting other elements into another crystal's structure, with its cell estimated from like compounds, by learned potentials and a fit to DFT's volumes"}, "values": {"electron_mass_mₑ": 0.36, "electron_masses_by_direction_mₑ": {"in the ab plane": 0.35, "along c": 0.38}, "electron_density_of_states_mass_mₑ": 0.22, "effective_density_of_conduction_states_at_300_K_per_cm3": 2.7e+18, "conduction_bottom_at": "Γ", "distance_to_the_next_conduction_band_of_its_spin_eV": 1.88, "distance_to_the_conduction_bottom_of_the_other_spin_eV": 0.14, "hole_mass_mₑ": 9.9, "hole_masses_by_direction_mₑ": {"in the ab plane": 10, "along c": 8.9}, "hole_density_of_states_mass_mₑ": 6.6, "effective_density_of_valence_states_at_300_K_per_cm3": 4.3e+20, "valence_top_at": "zone-boundary point k = (0.5, 0, 0.5)", "distance_to_the_next_valence_band_of_its_spin_eV": 0.0, "distance_to_the_valence_top_of_the_other_spin_eV": 0.59}, "ground_state": {"method": "r²SCAN+U", "program": "dft", "energy_above_hull_meV_per_atom": 0, "magnetic_order": "ferrimagnetic", "kind_of_order_is_decided_in_this_method": false}, "notes_on_the_results": {"notes": ["The gap of these bands, 1.34 eV, is well under HSE06's, 2.24, so their edges may be other states than the real ones, or have other shapes.", "The remaining notes are on the crystal's structure and ground state.", "The magnetic order is undecided, since the lowest states are too close to rank with confidence."], "on_the_method": {"known_error": "We have no test on magnets or on bands as narrow as its holes', whose masses depend strongly on the functional and the U, and whose real carriers often hop as small polarons."}}, "run_times": {"this_property": ["r²SCAN+U single point with band energies, 6 runs (22 atoms, 5×5×5 k-mesh, spin-polarised): from 66 s (bands at 68 k-points) to 2.9 min (bands at 301 k-points) on 16 vCPUs (Intel Xeon), summing to 13 min.", "BoltzTraP2, band interpolation and Boltzmann transport (22 atoms, 4 bands, 594 irreducible k-points): 43 s on 4 vCPUs (AMD EPYC).", "Together these used 3.6 vCPU-hours."]}}